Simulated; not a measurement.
{"formula": "Ca2Pt2Cu", "space_group": "Immm", "property": "plasma frequency and Fermi velocity", "method": {"name": "r²SCAN", "program": "The DFT code and BoltzTraP2 26.3.1", "known_error": "In our tests on 28 metals, its plasma frequencies missed the measured ones by 13% in the median and were mostly too high, most of all in the magnets Fe and FeSn, at 1.7 and 2.6 times the measured."}, "notes": ["BoltzTraP2 interpolated the bands from 331 irreducible k-points. The sums over the Fermi surface are at 300 K, without spin–orbit coupling. The plasma frequency is Drude's, unscreened. All electrons are taken to have one mean free path λ, which isn't calculated. Correlations that make electrons heavier are left out."], "structure": {"cell": {"a": 4.256, "b": 5.557, "c": 8.58}, "sites": [["Ca", "4i", 0, 0, 0.303], ["Pt", "4g", 0, 0.2562, 0], ["Cu", "2b", 0, 0.5, 0.5]], "relaxed_in": "r²SCAN", "starting_structure": "a calculated one from the Alexandria database"}, "values": {"plasma_frequency_eV": 4.51, "rms_fermi_velocity_1e5_m_per_s": 6.86, "resistivity_times_mean_free_path_1e-16_ohm_m2": 17.5, "lowest_plasma_frequency_eV": 3.72, "highest_plasma_frequency_eV": 5.39, "resistivity_times_mean_free_path_along_best_axis_1e-16_ohm_m2": 13.7, "resistivity_times_mean_free_path_along_worst_axis_1e-16_ohm_m2": 25.8}, "ground_state": {"method": "r²SCAN", "program": "dft", "energy_above_hull_meV_per_atom": 0, "magnetic_order": "none"}, "notes_on_the_results": {"notes": ["The plasma frequency is 5.39 eV along b, 4.25 along a and 3.72 along c, with a root mean square of 4.51. On their own k-mesh, these sums have 0.34 states per eV and atom at the Fermi level.", "The resistivity times λ is 13.7 × 10⁻¹⁶ Ω m² along b, 16.6 along a and 25.8 along c, with a harmonic mean of 17.5."]}, "run_times": {"this_property": ["r²SCAN single point with band energies, 3 runs (5 atoms, 576 k-points): from 14 s (bands at 132 k-points) to 26 s (bands at 320 k-points) on 4 vCPUs (AMD EPYC), summing to 59 s.", "BoltzTraP2, band interpolation and Boltzmann transport, 2 runs (5 atoms, 3 bands): 7 s (132 irreducible k-points) and 7 s (331 irreducible k-points) on 4 vCPUs (AMD EPYC).", "Together these used 4.9 vCPU-minutes."]}}